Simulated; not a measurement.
{"material": "amorphous Zr₀.₆Ba₀.₄O₁.₁₆N₀.₂₉ on GaN", "family": "amorphous insulators on GaN and silicon carbide", "design": {"channel": "GaN", "host": "Zr", "guest": "Ba", "share": 0.4, "nitrogen": 0.2}, "what": "one periodic stack of amorphous Zr₀.₆Ba₀.₄O₁.₁₆N₀.₂₉ and GaN(0001), with two interfaces", "formula": "Ba17Ga120Zr25H18N134O55", "method": "Quenched from the melt with the learned potential PET-MAD, and partly relaxed in r²SCAN with the channel's inner planes held. The barriers use this stack's line-up, HSE06 edges for the channel, and dielectric-dependent PBE0 edges for the vibrating glass. The channel is two mirrored halves, whose backs are capped with hydrogen and face each other across a gap.", "check_against_measurements": {"summary": "Barriers for holes were compared with 18 photoemission values from three groups, mostly of simple oxides on GaN. A change of insulator within one group's values was 0.63 eV off, against 1.03 eV for predicting no change, but among the metal oxides alone it was hardly better than predicting no change. Barriers for electrons failed the same check (1.6 eV off, no better than no change), and oxynitrides, the interface's own dipole and the other properties are unchecked.", "properties": {"barrier for holes": {"bar": "missed, with an error in a change of 0.63 eV, where 0.5 was allowed and predicting no change gives 1.03", "least_change_taken_as_resolved": "0.65 eV"}}, "failed": {"barrier for electrons": "an error in a change of 1.63 eV, against a bar of 0.50 and 1.60 for predicting no change"}}, "known_limit": "Against 12 measured cases on GaN and SiC, ten of this method's conduction edges were within about 0.8 eV, as often high as low. MgO's was about 3 eV too low, and that of an oxide of Al and Ti 1.5 eV too high. So a change in the barrier for electrons between insulators was no better than predicting none.", "caveats": ["By our own rule, a cell is partly crystallised if its cations' strongest Bragg peak is over half a perfect crystal's. Glassy ones have 0.15 to 0.4 of it, and some lie between.", "The hybrid's gaps of these glasses can miss those of real films by about 2 eV either way. Silica's is 9.9 eV against a measured 8.9 (Afanas'ev and Stesmans, 2000), and MgO's barriers on GaN are 2.3 eV for holes and 0.1 for electrons, against a measured 1.2 and 2.8 (Supardan and colleagues, 2019)."], "against_photoemission": "This very pair wasn't compared. In the check's ZrO₂ on GaN, the insulator's conduction edge over the channel's valence edge is 0.32 eV below one group's measured value, and the barrier for holes is 0.75 eV above one group's measured value. Nitrogen moves the valence edge, and this design may miss by another amount.", "quench_ps": 13.8, "partly_crystallised": false, "strongest_bragg_peak_of_the_cations": 0.23, "barriers_ev": {"electrons": 1.469, "holes": -0.395}, "r2scan_gap_at_one_k_point_ev": 1.628, "largest_force_left_ev_angstrom": 0.081, "structure_from_learned_potential": {"lattice_angstrom": [[9.567, 5.524, 0.0], [-9.567, 5.524, 0.0], [0.0, 0.0, 48.818]], "sites_fractional": [["Ga", 0.0237, 0.5107, 0.5761], ["Ga", 0.1649, 0.8384, 0.5736], ["Ga", 0.983, 0.9959, 0.5768], ["Ga", 0.1595, 0.3263, 0.5657], ["Ga", 0.3456, 0.668, 0.5744], ["Ga", 0.3385, 0.1709, 0.5795], ["Ga", 0.4995, 0.5164, 0.5737], ["Ga", 0.6481, 0.8192, 0.5723], ["Ga", 0.4932, 0.0006, 0.5757], ["Ga", 0.6668, 0.3364, 0.5766], ["Ga", 0.8284, 0.6667, 0.5756], ["Ga", 0.8294, 0.1714, 0.5741], ["N", 0.1797, 0.6771, 0.5611], ["N", 0.332, 0.008, 0.5619], ["N", 0.1628, 0.1596, 0.5641], ["N", 0.3243, 0.4938, 0.5596], ["N", 0.4966, 0.8409, 0.56], ["N", 0.4996, 0.3428, 0.5642], ["N", 0.6699, 0.6677, 0.5587], ["N", 0.8195, 0.9965, 0.5621], ["N", 0.6608, 0.1682, 0.5622], ["N", 0.843, 0.5026, 0.5647], ["N", 0.9934, 0.835, 0.5624], ["N", 0.998, 0.3357, 0.5601], ["Ga", 0.1685, 0.6681, 0.5215], ["Ga", 0.3338, 0.0012, 0.522], ["Ga", 0.167, 0.1624, 0.5216], ["Ga", 0.3342, 0.5013, 0.5197], ["Ga", 0.4995, 0.8351, 0.5207], ["Ga", 0.4998, 0.3341, 0.5228], ["Ga", 0.668, 0.667, 0.52], ["Ga", 0.8316, 0.9994, 0.5218], ["Ga", 0.665, 0.1663, 0.522], ["Ga", 0.8346, 0.5003, 0.5229], ["Ga", 0.9984, 0.833, 0.5221], ["Ga", 0.9976, 0.3341, 0.5201], ["N", 0.0, 0.5, 0.5084], ["N", 0.1667, 0.8333, 0.5084], ["N", 0.0, 0.0, 0.5084], ["N", 0.1667, 0.3333, 0.5084], ["N", 0.3333, 0.6667, 0.5084], ["N", 0.3333, 0.1667, 0.5084], ["N", 0.5, 0.5, 0.5084], ["N", 0.6667, 0.8333, 0.5084], ["N", 0.5, 0.0, 0.5084], ["N", 0.6667, 0.3333, 0.5084], ["N", 0.8333, 0.6667, 0.5084], ["N", 0.8333, 0.1667, 0.5084], ["Ga", 0.0, 0.5, 0.4683], ["Ga", 0.1667, 0.8333, 0.4683], ["Ga", 0.0, 0.0, 0.4683], ["Ga", 0.1667, 0.3333, 0.4683], ["Ga", 0.3333, 0.6667, 0.4683], ["Ga", 0.3333, 0.1667, 0.4683], ["Ga", 0.5, 0.5, 0.4683], ["Ga", 0.6667, 0.8333, 0.4683], ["Ga", 0.5, 0.0, 0.4683], ["Ga", 0.6667, 0.3333, 0.4683], ["Ga", 0.8333, 0.6667, 0.4683], ["Ga", 0.8333, 0.1667, 0.4683], ["N", 0.1667, 0.6667, 0.4552], ["N", 0.3333, 1.0, 0.4552], ["N", 0.1667, 0.1667, 0.4552], ["N", 0.3333, 0.5, 0.4552], ["N", 0.5, 0.8333, 0.4552], ["N", 0.5, 0.3333, 0.4552], ["N", 0.6667, 0.6667, 0.4552], ["N", 0.8333, 1.0, 0.4552], ["N", 0.6667, 0.1667, 0.4552], ["N", 0.8333, 0.5, 0.4552], ["N", 0.0, 0.8333, 0.4552], ["N", 1.0, 0.3333, 0.4552], ["Ga", 0.1667, 0.6667, 0.4151], ["Ga", 0.3333, 1.0, 0.4151], ["Ga", 0.1667, 0.1667, 0.4151], ["Ga", 0.3333, 0.5, 0.4151], ["Ga", 0.5, 0.8333, 0.4151], ["Ga", 0.5, 0.3333, 0.4151], ["Ga", 0.6667, 0.6667, 0.4151], ["Ga", 0.8333, 1.0, 0.4151], ["Ga", 0.6667, 0.1667, 0.4151], ["Ga", 0.8333, 0.5, 0.4151], ["Ga", 0.0, 0.8333, 0.4151], ["Ga", 1.0, 0.3333, 0.4151], ["N", 0.0, 0.5, 0.402], ["N", 0.1667, 0.8333, 0.402], ["N", 0.0, 0.0, 0.402], ["N", 0.1667, 0.3333, 0.402], ["N", 0.3333, 0.6667, 0.402], ["N", 0.3333, 0.1667, 0.402], ["N", 0.5, 0.5, 0.402], ["N", 0.6667, 0.8333, 0.402], ["N", 0.5, 0.0, 0.402], ["N", 0.6667, 0.3333, 0.402], ["N", 0.8333, 0.6667, 0.402], ["N", 0.8333, 0.1667, 0.402], ["Ga", 0.0, 0.5, 0.3619], ["Ga", 0.1667, 0.8333, 0.3619], ["Ga", 0.0, 0.0, 0.3619], ["Ga", 0.1667, 0.3333, 0.3619], ["Ga", 0.3333, 0.6667, 0.3619], ["Ga", 0.3333, 0.1667, 0.3619], ["Ga", 0.5, 0.5, 0.3619], ["Ga", 0.6667, 0.8333, 0.3619], ["Ga", 0.5, 0.0, 0.3619], ["Ga", 0.6667, 0.3333, 0.3619], ["Ga", 0.8333, 0.6667, 0.3619], ["Ga", 0.8333, 0.1667, 0.3619], ["N", 0.1667, 0.6667, 0.3488], ["N", 0.3333, 1.0, 0.3488], ["N", 0.1667, 0.1667, 0.3488], ["N", 0.3333, 0.5, 0.3488], ["N", 0.5, 0.8333, 0.3488], ["N", 0.5, 0.3333, 0.3488], ["N", 0.6667, 0.6667, 0.3488], ["N", 0.8333, 1.0, 0.3488], ["N", 0.6667, 0.1667, 0.3488], ["N", 0.8333, 0.5, 0.3488], ["N", 0.0, 0.8333, 0.3488], ["N", 1.0, 0.3333, 0.3488], ["H", 0.3333, 1.0, 0.3279], ["H", 0.1667, 0.1667, 0.3279], ["H", 0.3333, 0.5, 0.3279], ["H", 0.5, 0.8333, 0.3279], ["H", 0.6667, 0.6667, 0.3279], ["H", 0.6667, 0.1667, 0.3279], ["H", 0.8333, 0.5, 0.3279], ["H", 0.0, 0.8333, 0.3279], ["H", 1.0, 0.3333, 0.3279], ["Ga", 0.0054, 0.5011, 0.9978], ["Ga", 0.1758, 0.8361, 0.9974], ["Ga", 0.0034, 0.9987, 0.0102], ["Ga", 0.1737, 0.3345, 0.9977], ["Ga", 0.34, 0.6689, 0.0019], ["Ga", 0.3344, 0.1608, 0.0015], ["Ga", 0.5091, 0.5046, 0.9986], ["Ga", 0.6723, 0.8349, 0.998], ["Ga", 0.5032, 0.0002, 0.0002], ["Ga", 0.6679, 0.335, 0.0076], ["Ga", 0.837, 0.6711, 0.9996], ["Ga", 0.8388, 0.1733, 0.9966], ["N", 0.1691, 0.6679, 0.0124], ["N", 0.3368, 0.9981, 0.014], ["N", 0.1708, 0.1689, 0.0138], ["N", 0.3393, 0.5, 0.013], ["N", 0.5069, 0.8359, 0.0135], ["N", 0.4993, 0.3319, 0.0141], ["N", 0.6719, 0.6701, 0.0136], ["N", 0.8373, 0.0049, 0.0127], ["N", 0.6717, 0.1684, 0.0129], ["N", 0.8386, 0.5024, 0.0121], ["N", 0.0081, 0.8328, 0.0137], ["N", 0.006, 0.3356, 0.0119], ["Ga", 0.167, 0.667, 0.0526], ["Ga", 0.3334, 0.9988, 0.0533], ["Ga", 0.1696, 0.1703, 0.0544], ["Ga", 0.3342, 0.4999, 0.0528], ["Ga", 0.501, 0.8333, 0.0532], ["Ga", 0.4985, 0.3339, 0.0542], ["Ga", 0.6667, 0.6673, 0.0529], ["Ga", 0.8303, 0.0003, 0.0536], ["Ga", 0.6672, 0.1647, 0.0536], ["Ga", 0.8365, 0.5023, 0.0535], ["Ga", 0.0015, 0.8305, 0.0542], ["Ga", 0.001, 0.3337, 0.052], ["N", 0.0, 0.5, 0.0663], ["N", 0.1667, 0.8333, 0.0663], ["N", 0.0, 0.0, 0.0663], ["N", 0.1667, 0.3333, 0.0663], ["N", 0.3333, 0.6667, 0.0663], ["N", 0.3333, 0.1667, 0.0663], ["N", 0.5, 0.5, 0.0663], ["N", 0.6667, 0.8333, 0.0663], ["N", 0.5, 0.0, 0.0663], ["N", 0.6667, 0.3333, 0.0663], ["N", 0.8333, 0.6667, 0.0663], ["N", 0.8333, 0.1667, 0.0663], ["Ga", 0.0, 0.5, 0.1064], ["Ga", 0.1667, 0.8333, 0.1064], ["Ga", 0.0, 0.0, 0.1064], ["Ga", 0.1667, 0.3333, 0.1064], ["Ga", 0.3333, 0.6667, 0.1064], ["Ga", 0.3333, 0.1667, 0.1064], ["Ga", 0.5, 0.5, 0.1064], ["Ga", 0.6667, 0.8333, 0.1064], ["Ga", 0.5, 0.0, 0.1064], ["Ga", 0.6667, 0.3333, 0.1064], ["Ga", 0.8333, 0.6667, 0.1064], ["Ga", 0.8333, 0.1667, 0.1064], ["N", 0.1667, 0.6667, 0.1195], ["N", 0.3333, 1.0, 0.1195], ["N", 0.1667, 0.1667, 0.1195], ["N", 0.3333, 0.5, 0.1195], ["N", 0.5, 0.8333, 0.1195], ["N", 0.5, 0.3333, 0.1195], ["N", 0.6667, 0.6667, 0.1195], ["N", 0.8333, 1.0, 0.1195], ["N", 0.6667, 0.1667, 0.1195], ["N", 0.8333, 0.5, 0.1195], ["N", 0.0, 0.8333, 0.1195], ["N", 1.0, 0.3333, 0.1195], ["Ga", 0.1667, 0.6667, 0.1596], ["Ga", 0.3333, 1.0, 0.1596], ["Ga", 0.1667, 0.1667, 0.1596], ["Ga", 0.3333, 0.5, 0.1596], ["Ga", 0.5, 0.8333, 0.1596], ["Ga", 0.5, 0.3333, 0.1596], ["Ga", 0.6667, 0.6667, 0.1596], ["Ga", 0.8333, 1.0, 0.1596], ["Ga", 0.6667, 0.1667, 0.1596], ["Ga", 0.8333, 0.5, 0.1596], ["Ga", 0.0, 0.8333, 0.1596], ["Ga", 1.0, 0.3333, 0.1596], ["N", 0.0, 0.5, 0.1727], ["N", 0.1667, 0.8333, 0.1727], ["N", 0.0, 0.0, 0.1727], ["N", 0.1667, 0.3333, 0.1727], ["N", 0.3333, 0.6667, 0.1727], ["N", 0.3333, 0.1667, 0.1727], ["N", 0.5, 0.5, 0.1727], ["N", 0.6667, 0.8333, 0.1727], ["N", 0.5, 0.0, 0.1727], ["N", 0.6667, 0.3333, 0.1727], ["N", 0.8333, 0.6667, 0.1727], ["N", 0.8333, 0.1667, 0.1727], ["Ga", 0.0, 0.5, 0.2128], ["Ga", 0.1667, 0.8333, 0.2128], ["Ga", 0.0, 0.0, 0.2128], ["Ga", 0.1667, 0.3333, 0.2128], ["Ga", 0.3333, 0.6667, 0.2128], ["Ga", 0.3333, 0.1667, 0.2128], ["Ga", 0.5, 0.5, 0.2128], ["Ga", 0.6667, 0.8333, 0.2128], ["Ga", 0.5, 0.0, 0.2128], ["Ga", 0.6667, 0.3333, 0.2128], ["Ga", 0.8333, 0.6667, 0.2128], ["Ga", 0.8333, 0.1667, 0.2128], ["N", 0.1667, 0.6667, 0.2259], ["N", 0.3333, 1.0, 0.2259], ["N", 0.1667, 0.1667, 0.2259], ["N", 0.3333, 0.5, 0.2259], ["N", 0.5, 0.8333, 0.2259], ["N", 0.5, 0.3333, 0.2259], ["N", 0.6667, 0.6667, 0.2259], ["N", 0.8333, 1.0, 0.2259], ["N", 0.6667, 0.1667, 0.2259], ["N", 0.8333, 0.5, 0.2259], ["N", 0.0, 0.8333, 0.2259], ["N", 1.0, 0.3333, 0.2259], ["H", 0.3333, 1.0, 0.2468], ["H", 0.1667, 0.1667, 0.2468], ["H", 0.3333, 0.5, 0.2468], ["H", 0.5, 0.8333, 0.2468], ["H", 0.6667, 0.6667, 0.2468], ["H", 0.6667, 0.1667, 0.2468], ["H", 0.8333, 0.5, 0.2468], ["H", 0.0, 0.8333, 0.2468], ["H", 1.0, 0.3333, 0.2468], ["O", 0.7731, 0.4436, 0.83], ["Zr", 0.9541, 0.6504, 0.7626], ["O", 0.9756, 0.9038, 0.695], ["O", 0.0218, 0.5084, 0.9597], ["Zr", 0.6313, 0.9642, 0.7407], ["O", 0.7298, 0.1878, 0.8105], ["O", 0.4994, 0.9945, 0.9629], ["O", 0.7379, 0.9764, 0.7044], ["O", 0.8304, 0.0608, 0.758], ["O", 0.3559, 0.377, 0.9039], ["O", 0.9848, 0.755, 0.801], ["Zr", 0.2965, 0.34, 0.7598], ["O", 0.7344, 0.5338, 0.9122], ["N", 0.2264, 0.5574, 0.904], ["Zr", 0.4335, 0.2802, 0.8795], ["Zr", 0.0991, 0.472, 0.8701], ["O", 0.7708, 0.6452, 0.6123], ["O", 0.1207, 0.779, 0.6636], ["O", 0.1063, 0.5423, 0.6112], ["Ba", 0.8053, 0.8717, 0.8684], ["O", 0.0156, 0.1911, 0.6618], ["O", 0.8396, 0.1781, 0.9597], ["O", 0.1719, 0.2822, 0.7961], ["Ba", 0.6895, 0.9504, 0.8098], ["O", 0.5854, 0.118, 0.7466], ["O", 0.656, 0.3147, 0.6142], ["Ba", 0.3433, 0.0349, 0.7177], ["Ba", 0.2548, 0.6325, 0.7148], ["Zr", 0.3423, 0.0046, 0.9339], ["N", 0.1975, 0.3355, 0.9588], ["Zr", 0.7665, 0.8074, 0.6905], ["O", 0.0692, 0.5877, 0.7871], ["Ba", 0.006, 0.9788, 0.7798], ["Zr", 0.9778, 0.5956, 0.8244], ["O", 0.5497, 0.4848, 0.8668], ["Ba", 0.7144, 0.251, 0.9241], ["O", 0.9858, 0.4014, 0.8288], ["O", 0.8868, 0.4263, 0.881], ["Zr", 0.8452, 0.0893, 0.6394], ["Zr", 0.4161, 0.572, 0.8801], ["N", 0.4701, 0.9412, 0.9109], ["Zr", 0.9897, 0.7011, 0.6949], ["O", 0.1404, 0.6571, 0.8496], ["Zr", 0.5088, 0.8271, 0.9405], ["O", 0.3728, 0.729, 0.6575], ["O", 0.8186, 0.4479, 0.7551], ["Zr", 0.1319, 0.2445, 0.8381], ["N", 0.703, 0.8582, 0.6541], ["O", 0.9879, 0.517, 0.6903], ["O", 0.7062, 0.062, 0.8628], ["Ba", 0.9577, 0.0469, 0.9432], ["O", 0.3445, 0.6721, 0.9631], ["O", 0.4631, 0.974, 0.6137], ["O", 0.5437, 0.2854, 0.6773], ["Zr", 0.1867, 0.5038, 0.9436], ["Ba", 0.013, 0.1454, 0.7138], ["Ba", 0.9573, 0.323, 0.778], ["O", 0.7971, 0.7123, 0.758], ["O", 0.4663, 0.4908, 0.7815], ["Ba", 0.0137, 0.7032, 0.9225], ["N", 0.259, 0.4566, 0.8512], ["O", 0.1949, 0.8542, 0.9602], ["O", 0.6128, 0.2737, 0.8698], ["Zr", 0.3774, 0.3309, 0.9431], ["N", 0.0912, 0.7536, 0.7318], ["O", 0.9441, 0.0069, 0.6133], ["Ba", 0.3283, 0.6357, 0.8107], ["N", 0.6784, 0.1168, 0.6585], ["Zr", 0.5016, 0.9209, 0.8692], ["O", 0.221, 0.1429, 0.7481], ["Ba", 0.1222, 0.0114, 0.6445], ["O", 0.467, 0.8885, 0.7107], ["O", 0.2707, 0.1875, 0.8534], ["N", 0.4937, 0.6602, 0.6001], ["Zr", 0.5279, 0.1686, 0.6409], ["Ba", 0.8829, 0.5087, 0.6363], ["Zr", 0.2837, 0.8232, 0.6371], ["O", 0.4548, 0.2151, 0.9184], ["O", 0.9024, 0.6888, 0.8585], ["Ba", 0.6041, 0.2995, 0.7875], ["O", 0.3853, 0.9861, 0.6635], ["Ba", 0.1669, 0.9176, 0.8524], ["O", 0.8548, 0.8324, 0.9145], ["Zr", 0.6969, 0.6748, 0.9375], ["O", 0.4673, 0.4204, 0.7298], ["N", 0.5476, 0.7892, 0.7657], ["Zr", 0.5565, 0.9186, 0.6732], ["Zr", 0.6198, 0.6666, 0.6323], ["O", 0.992, 0.2498, 0.8669], ["O", 0.5883, 0.6791, 0.7118], ["O", 0.1756, 0.3934, 0.7403], ["Zr", 0.7962, 0.2637, 0.848], ["O", 0.8652, 0.2183, 0.6102], ["N", 0.5384, 0.4918, 0.9612], ["Zr", 0.7476, 0.5055, 0.8719], ["O", 0.3218, 0.1463, 0.964], ["O", 0.4007, 0.9477, 0.8399], ["Ba", 0.2302, 0.447, 0.6394], ["O", 0.8564, 0.7001, 0.9632], ["Zr", 0.593, 0.6388, 0.7534], ["Ba", 0.7568, 0.309, 0.7066], ["O", 0.354, 0.1674, 0.6175], ["N", 0.48, 0.5139, 0.6569], ["O", 0.9745, 0.0411, 0.8287], ["N", 0.5145, 0.7509, 0.856], ["O", 0.5411, 0.6934, 0.9145], ["N", 0.7702, 0.6153, 0.6836], ["Zr", 0.5573, 0.4749, 0.6899], ["O", 0.2014, 0.9534, 0.9052], ["O", 0.1492, 0.8351, 0.6107], ["N", 0.6813, 0.8417, 0.9598]]}, "structure_after_r2scan": {"lattice_angstrom": [[9.567, 5.524, 0.0], [-9.567, 5.524, 0.0], [0.0, 0.0, 48.818]], "sites_fractional": [["Ga", 0.0221, 0.5079, 0.5761], ["Ga", 0.1642, 0.8363, 0.574], ["Ga", 0.983, 0.9939, 0.5772], ["Ga", 0.1592, 0.3267, 0.5669], ["Ga", 0.3454, 0.666, 0.575], ["Ga", 0.3376, 0.1688, 0.5795], ["Ga", 0.4998, 0.5153, 0.5738], ["Ga", 0.6471, 0.8171, 0.573], ["Ga", 0.4917, 0.9982, 0.5757], ["Ga", 0.6658, 0.3342, 0.5769], ["Ga", 0.8268, 0.665, 0.5756], ["Ga", 0.8281, 0.1688, 0.5743], ["N", 0.179, 0.675, 0.5613], ["N", 0.3308, 0.0058, 0.5617], ["N", 0.162, 0.1593, 0.5641], ["N", 0.3246, 0.4929, 0.5597], ["N", 0.4961, 0.839, 0.56], ["N", 0.4994, 0.3414, 0.5641], ["N", 0.6695, 0.6666, 0.5586], ["N", 0.8195, 0.9948, 0.5623], ["N", 0.6598, 0.1663, 0.5622], ["N", 0.842, 0.5012, 0.5646], ["N", 0.9929, 0.8333, 0.5624], ["N", 0.9966, 0.3332, 0.5601], ["Ga", 0.1688, 0.6681, 0.5218], ["Ga", 0.3336, 0.0009, 0.5222], ["Ga", 0.1668, 0.1627, 0.5221], ["Ga", 0.3339, 0.501, 0.52], ["Ga", 0.4996, 0.835, 0.5209], ["Ga", 0.4998, 0.3341, 0.5231], ["Ga", 0.668, 0.6671, 0.5201], ["Ga", 0.8312, 0.9989, 0.5222], ["Ga", 0.6648, 0.166, 0.5222], ["Ga", 0.8346, 0.5002, 0.5232], ["Ga", 0.9982, 0.8329, 0.5223], ["Ga", 0.9977, 0.3338, 0.5204], ["N", 0.0, 0.5, 0.5084], ["N", 0.1667, 0.8333, 0.5084], ["N", 0.0, 0.0, 0.5084], ["N", 0.1667, 0.3333, 0.5084], ["N", 0.3333, 0.6667, 0.5084], ["N", 0.3333, 0.1667, 0.5084], ["N", 0.5, 0.5, 0.5084], ["N", 0.6667, 0.8333, 0.5084], ["N", 0.5, 0.0, 0.5084], ["N", 0.6667, 0.3333, 0.5084], ["N", 0.8333, 0.6667, 0.5084], ["N", 0.8333, 0.1667, 0.5084], ["Ga", 0.0, 0.5, 0.4683], ["Ga", 0.1667, 0.8333, 0.4683], ["Ga", 0.0, 0.0, 0.4683], ["Ga", 0.1667, 0.3333, 0.4683], ["Ga", 0.3333, 0.6667, 0.4683], ["Ga", 0.3333, 0.1667, 0.4683], ["Ga", 0.5, 0.5, 0.4683], ["Ga", 0.6667, 0.8333, 0.4683], ["Ga", 0.5, 0.0, 0.4683], ["Ga", 0.6667, 0.3333, 0.4683], ["Ga", 0.8333, 0.6667, 0.4683], ["Ga", 0.8333, 0.1667, 0.4683], ["N", 0.1667, 0.6667, 0.4552], ["N", 0.3333, 1.0, 0.4552], ["N", 0.1667, 0.1667, 0.4552], ["N", 0.3333, 0.5, 0.4552], ["N", 0.5, 0.8333, 0.4552], ["N", 0.5, 0.3333, 0.4552], ["N", 0.6667, 0.6667, 0.4552], ["N", 0.8333, 1.0, 0.4552], ["N", 0.6667, 0.1667, 0.4552], ["N", 0.8333, 0.5, 0.4552], ["N", 0.0, 0.8333, 0.4552], ["N", 1.0, 0.3333, 0.4552], ["Ga", 0.1667, 0.6667, 0.4151], ["Ga", 0.3333, 1.0, 0.4151], ["Ga", 0.1667, 0.1667, 0.4151], ["Ga", 0.3333, 0.5, 0.4151], ["Ga", 0.5, 0.8333, 0.4151], ["Ga", 0.5, 0.3333, 0.4151], ["Ga", 0.6667, 0.6667, 0.4151], ["Ga", 0.8333, 1.0, 0.4151], ["Ga", 0.6667, 0.1667, 0.4151], ["Ga", 0.8333, 0.5, 0.4151], ["Ga", 0.0, 0.8333, 0.4151], ["Ga", 1.0, 0.3333, 0.4151], ["N", 0.0, 0.5, 0.402], ["N", 0.1667, 0.8333, 0.402], ["N", 0.0, 0.0, 0.402], ["N", 0.1667, 0.3333, 0.402], ["N", 0.3333, 0.6667, 0.402], ["N", 0.3333, 0.1667, 0.402], ["N", 0.5, 0.5, 0.402], ["N", 0.6667, 0.8333, 0.402], ["N", 0.5, 0.0, 0.402], ["N", 0.6667, 0.3333, 0.402], ["N", 0.8333, 0.6667, 0.402], ["N", 0.8333, 0.1667, 0.402], ["Ga", 0.0, 0.5, 0.3619], ["Ga", 0.1667, 0.8333, 0.3619], ["Ga", 0.0, 0.0, 0.3619], ["Ga", 0.1667, 0.3333, 0.3619], ["Ga", 0.3333, 0.6667, 0.3619], ["Ga", 0.3333, 0.1667, 0.3619], ["Ga", 0.5, 0.5, 0.3619], ["Ga", 0.6667, 0.8333, 0.3619], ["Ga", 0.5, 0.0, 0.3619], ["Ga", 0.6667, 0.3333, 0.3619], ["Ga", 0.8333, 0.6667, 0.3619], ["Ga", 0.8333, 0.1667, 0.3619], ["N", 0.1667, 0.6667, 0.3488], ["N", 0.3333, 1.0, 0.3488], ["N", 0.1667, 0.1667, 0.3488], ["N", 0.3333, 0.5, 0.3488], ["N", 0.5, 0.8333, 0.3488], ["N", 0.5, 0.3333, 0.3488], ["N", 0.6667, 0.6667, 0.3488], ["N", 0.8333, 1.0, 0.3488], ["N", 0.6667, 0.1667, 0.3488], ["N", 0.8333, 0.5, 0.3488], ["N", 0.0, 0.8333, 0.3488], ["N", 1.0, 0.3333, 0.3488], ["H", 0.3333, 1.0, 0.3279], ["H", 0.1667, 0.1667, 0.3279], ["H", 0.3333, 0.5, 0.3279], ["H", 0.5, 0.8333, 0.3279], ["H", 0.6667, 0.6667, 0.3279], ["H", 0.6667, 0.1667, 0.3279], ["H", 0.8333, 0.5, 0.3279], ["H", 0.0, 0.8333, 0.3279], ["H", 1.0, 0.3333, 0.3279], ["Ga", 0.0028, 0.4996, 0.9978], ["Ga", 0.1735, 0.8343, 0.997], ["Ga", 0.0021, 0.9981, 0.0095], ["Ga", 0.1723, 0.3326, 0.9977], ["Ga", 0.3371, 0.6667, 0.0017], ["Ga", 0.3327, 0.1586, 0.0015], ["Ga", 0.5071, 0.5025, 0.9983], ["Ga", 0.67, 0.8328, 0.9972], ["Ga", 0.5014, 0.998, 0.9994], ["Ga", 0.6658, 0.3344, 0.0066], ["Ga", 0.8351, 0.67, 0.999], ["Ga", 0.8386, 0.1719, 0.9962], ["N", 0.1672, 0.6664, 0.0124], ["N", 0.3356, 0.9958, 0.0138], ["N", 0.1696, 0.1673, 0.014], ["N", 0.3379, 0.4991, 0.013], ["N", 0.5048, 0.834, 0.0132], ["N", 0.4973, 0.3299, 0.0142], ["N", 0.6706, 0.6688, 0.0134], ["N", 0.8355, 0.0031, 0.0126], ["N", 0.6703, 0.1675, 0.0124], ["N", 0.8367, 0.5015, 0.0122], ["N", 0.0064, 0.8321, 0.0134], ["N", 0.0048, 0.3347, 0.012], ["Ga", 0.1667, 0.6668, 0.0524], ["Ga", 0.3333, 0.9984, 0.0531], ["Ga", 0.1692, 0.1699, 0.0541], ["Ga", 0.3341, 0.4998, 0.0526], ["Ga", 0.5007, 0.8331, 0.0528], ["Ga", 0.4984, 0.3337, 0.0539], ["Ga", 0.6665, 0.6671, 0.0526], ["Ga", 0.8302, 0.0001, 0.0532], ["Ga", 0.667, 0.1648, 0.0531], ["Ga", 0.836, 0.502, 0.0532], ["Ga", 0.0013, 0.8305, 0.0537], ["Ga", 0.0009, 0.3336, 0.0519], ["N", 0.0, 0.5, 0.0663], ["N", 0.1667, 0.8333, 0.0663], ["N", 0.0, 0.0, 0.0663], ["N", 0.1667, 0.3333, 0.0663], ["N", 0.3333, 0.6667, 0.0663], ["N", 0.3333, 0.1667, 0.0663], ["N", 0.5, 0.5, 0.0663], ["N", 0.6667, 0.8333, 0.0663], ["N", 0.5, 0.0, 0.0663], ["N", 0.6667, 0.3333, 0.0663], ["N", 0.8333, 0.6667, 0.0663], ["N", 0.8333, 0.1667, 0.0663], ["Ga", 0.0, 0.5, 0.1064], ["Ga", 0.1667, 0.8333, 0.1064], ["Ga", 0.0, 0.0, 0.1064], ["Ga", 0.1667, 0.3333, 0.1064], ["Ga", 0.3333, 0.6667, 0.1064], ["Ga", 0.3333, 0.1667, 0.1064], ["Ga", 0.5, 0.5, 0.1064], ["Ga", 0.6667, 0.8333, 0.1064], ["Ga", 0.5, 0.0, 0.1064], ["Ga", 0.6667, 0.3333, 0.1064], ["Ga", 0.8333, 0.6667, 0.1064], ["Ga", 0.8333, 0.1667, 0.1064], ["N", 0.1667, 0.6667, 0.1195], ["N", 0.3333, 1.0, 0.1195], ["N", 0.1667, 0.1667, 0.1195], ["N", 0.3333, 0.5, 0.1195], ["N", 0.5, 0.8333, 0.1195], ["N", 0.5, 0.3333, 0.1195], ["N", 0.6667, 0.6667, 0.1195], ["N", 0.8333, 1.0, 0.1195], ["N", 0.6667, 0.1667, 0.1195], ["N", 0.8333, 0.5, 0.1195], ["N", 0.0, 0.8333, 0.1195], ["N", 1.0, 0.3333, 0.1195], ["Ga", 0.1667, 0.6667, 0.1596], ["Ga", 0.3333, 1.0, 0.1596], ["Ga", 0.1667, 0.1667, 0.1596], ["Ga", 0.3333, 0.5, 0.1596], ["Ga", 0.5, 0.8333, 0.1596], ["Ga", 0.5, 0.3333, 0.1596], ["Ga", 0.6667, 0.6667, 0.1596], ["Ga", 0.8333, 1.0, 0.1596], ["Ga", 0.6667, 0.1667, 0.1596], ["Ga", 0.8333, 0.5, 0.1596], ["Ga", 0.0, 0.8333, 0.1596], ["Ga", 1.0, 0.3333, 0.1596], ["N", 0.0, 0.5, 0.1727], ["N", 0.1667, 0.8333, 0.1727], ["N", 0.0, 0.0, 0.1727], ["N", 0.1667, 0.3333, 0.1727], ["N", 0.3333, 0.6667, 0.1727], ["N", 0.3333, 0.1667, 0.1727], ["N", 0.5, 0.5, 0.1727], ["N", 0.6667, 0.8333, 0.1727], ["N", 0.5, 0.0, 0.1727], ["N", 0.6667, 0.3333, 0.1727], ["N", 0.8333, 0.6667, 0.1727], ["N", 0.8333, 0.1667, 0.1727], ["Ga", 0.0, 0.5, 0.2128], ["Ga", 0.1667, 0.8333, 0.2128], ["Ga", 0.0, 0.0, 0.2128], ["Ga", 0.1667, 0.3333, 0.2128], ["Ga", 0.3333, 0.6667, 0.2128], ["Ga", 0.3333, 0.1667, 0.2128], ["Ga", 0.5, 0.5, 0.2128], ["Ga", 0.6667, 0.8333, 0.2128], ["Ga", 0.5, 0.0, 0.2128], ["Ga", 0.6667, 0.3333, 0.2128], ["Ga", 0.8333, 0.6667, 0.2128], ["Ga", 0.8333, 0.1667, 0.2128], ["N", 0.1667, 0.6667, 0.2259], ["N", 0.3333, 1.0, 0.2259], ["N", 0.1667, 0.1667, 0.2259], ["N", 0.3333, 0.5, 0.2259], ["N", 0.5, 0.8333, 0.2259], ["N", 0.5, 0.3333, 0.2259], ["N", 0.6667, 0.6667, 0.2259], ["N", 0.8333, 1.0, 0.2259], ["N", 0.6667, 0.1667, 0.2259], ["N", 0.8333, 0.5, 0.2259], ["N", 0.0, 0.8333, 0.2259], ["N", 1.0, 0.3333, 0.2259], ["H", 0.3333, 1.0, 0.2468], ["H", 0.1667, 0.1667, 0.2468], ["H", 0.3333, 0.5, 0.2468], ["H", 0.5, 0.8333, 0.2468], ["H", 0.6667, 0.6667, 0.2468], ["H", 0.6667, 0.1667, 0.2468], ["H", 0.8333, 0.5, 0.2468], ["H", 0.0, 0.8333, 0.2468], ["H", 1.0, 0.3333, 0.2468], ["O", 0.7625, 0.4322, 0.8303], ["Zr", 0.9442, 0.6365, 0.763], ["O", 0.9711, 0.8936, 0.6954], ["O", 0.0123, 0.5025, 0.9598], ["Zr", 0.6168, 0.9466, 0.7409], ["O", 0.7208, 0.1766, 0.8113], ["O", 0.4961, 0.9891, 0.9622], ["O", 0.7262, 0.9603, 0.7047], ["O", 0.8141, 0.0429, 0.7588], ["O", 0.3461, 0.3602, 0.9041], ["O", 0.9747, 0.7409, 0.8011], ["Zr", 0.2843, 0.3226, 0.7604], ["O", 0.7279, 0.5232, 0.9124], ["N", 0.2152, 0.5417, 0.9045], ["Zr", 0.4246, 0.2641, 0.8798], ["Zr", 0.0887, 0.458, 0.8703], ["O", 0.764, 0.6386, 0.6119], ["O", 0.1137, 0.7697, 0.6635], ["O", 0.1013, 0.5304, 0.6108], ["Ba", 0.7931, 0.8577, 0.8666], ["O", 0.0105, 0.1825, 0.6625], ["O", 0.8409, 0.1757, 0.9594], ["O", 0.1616, 0.2702, 0.7968], ["Ba", 0.6515, 0.9333, 0.8092], ["O", 0.5697, 0.0975, 0.7484], ["O", 0.656, 0.3101, 0.6141], ["Ba", 0.3316, 0.021, 0.7191], ["Ba", 0.2495, 0.6278, 0.7218], ["Zr", 0.336, 0.9968, 0.9334], ["N", 0.1941, 0.3291, 0.9591], ["Zr", 0.7632, 0.7941, 0.6909], ["O", 0.0602, 0.5742, 0.7868], ["Ba", 0.9882, 0.9622, 0.7806], ["Zr", 0.9675, 0.5823, 0.8247], ["O", 0.5401, 0.4699, 0.8672], ["Ba", 0.7143, 0.2566, 0.9259], ["O", 0.9755, 0.3911, 0.8291], ["O", 0.8769, 0.4133, 0.8817], ["Zr", 0.8426, 0.0797, 0.6396], ["Zr", 0.4068, 0.5574, 0.8801], ["N", 0.4506, 0.9201, 0.9106], ["Zr", 0.9846, 0.6878, 0.6949], ["O", 0.1317, 0.644, 0.85], ["Zr", 0.4994, 0.8155, 0.9402], ["O", 0.3745, 0.7304, 0.6565], ["O", 0.8095, 0.4344, 0.7546], ["Zr", 0.1247, 0.2297, 0.8384], ["N", 0.7008, 0.8482, 0.6543], ["O", 0.9823, 0.5043, 0.6892], ["O", 0.6936, 0.0447, 0.8628], ["Ba", 0.9534, 0.0397, 0.9412], ["O", 0.3359, 0.6639, 0.9632], ["O", 0.4584, 0.9685, 0.6131], ["O", 0.5496, 0.2822, 0.6768], ["Zr", 0.1763, 0.4938, 0.9439], ["Ba", 0.0013, 0.131, 0.7148], ["Ba", 0.9439, 0.3073, 0.7787], ["O", 0.7845, 0.696, 0.7576], ["O", 0.4626, 0.4661, 0.7812], ["Ba", 0.0079, 0.6966, 0.9212], ["N", 0.249, 0.4427, 0.8518], ["O", 0.1883, 0.8477, 0.9599], ["O", 0.6049, 0.2597, 0.8702], ["Zr", 0.3726, 0.3225, 0.9433], ["N", 0.0829, 0.7395, 0.7321], ["O", 0.9435, 0.9991, 0.6136], ["Ba", 0.3116, 0.6182, 0.8115], ["N", 0.6711, 0.1025, 0.6581], ["Zr", 0.489, 0.9053, 0.869], ["O", 0.2062, 0.1265, 0.7487], ["Ba", 0.1235, 0.0114, 0.6462], ["O", 0.4565, 0.8771, 0.7105], ["O", 0.2674, 0.1767, 0.8527], ["N", 0.4952, 0.6612, 0.5998], ["Zr", 0.526, 0.1637, 0.641], ["Ba", 0.8794, 0.5068, 0.6366], ["Zr", 0.2821, 0.8257, 0.6377], ["O", 0.4537, 0.2074, 0.9192], ["O", 0.8948, 0.6747, 0.8589], ["Ba", 0.5942, 0.2908, 0.788], ["O", 0.3729, 0.9899, 0.6631], ["Ba", 0.1584, 0.9068, 0.8513], ["O", 0.8466, 0.8221, 0.9133], ["Zr", 0.6917, 0.6674, 0.9369], ["O", 0.4507, 0.4038, 0.7287], ["N", 0.5239, 0.7635, 0.7642], ["Zr", 0.556, 0.9066, 0.6738], ["Zr", 0.6123, 0.6569, 0.6326], ["O", 0.9789, 0.2358, 0.8662], ["O", 0.5815, 0.6623, 0.7112], ["O", 0.1627, 0.3767, 0.7411], ["Zr", 0.7858, 0.2488, 0.8489], ["O", 0.8621, 0.2086, 0.6105], ["N", 0.5351, 0.484, 0.9613], ["Zr", 0.7383, 0.4924, 0.8718], ["O", 0.3166, 0.1401, 0.9644], ["O", 0.3958, 0.9321, 0.8379], ["Ba", 0.2141, 0.4519, 0.646], ["O", 0.8531, 0.6964, 0.9627], ["Zr", 0.5798, 0.6181, 0.7529], ["Ba", 0.7517, 0.2955, 0.707], ["O", 0.3527, 0.1629, 0.617], ["N", 0.4716, 0.5002, 0.6563], ["O", 0.9782, 0.0233, 0.8304], ["N", 0.5018, 0.7355, 0.8562], ["O", 0.5309, 0.6796, 0.9152], ["N", 0.7658, 0.6057, 0.6831], ["Zr", 0.5509, 0.465, 0.6897], ["O", 0.1964, 0.956, 0.9048], ["O", 0.1449, 0.829, 0.6108], ["N", 0.6768, 0.8354, 0.9592]]}, "definitions": "The barrier for holes is the channel's valence edge less the insulator's, and that for electrons is the insulator's conduction edge less the channel's. By our own rule, the glass's valence edge passes over one filled level for every 20 anions, which in oxides usually puts it 0.2 to 0.7 eV under the highest, and with nitrogen can put it further. Its conduction edge passes over up to as many empty levels that are spread over fewer than ten atoms.", "run_times": ["r²SCAN and HSE06 on the channel's crystal (4 atoms): 11 s on 16 vCPUs (Intel Xeon).", "melt, quench and vibrations of the glass with PET-MAD, 6 runs (98 atoms): 1,295 to 1,901 s each on 4 vCPUs (AMD EPYC).", "r²SCAN relaxation of the glass in the DFT code, 6 runs (98 atoms): 271 to 665 s each on 16 vCPUs (Intel Xeon).", "levels of the glass in the DFT code, once with HSE06 and twice with dielectric-dependent PBE0, 6 runs (98 atoms): 406 to 745 s each on 16 vCPUs (Intel Xeon).", "melt and quench of the insulator on the channel with PET-MAD, 10 runs (279 atoms): 541 to 3,741 s each on 16 vCPUs (AMD EPYC, Intel Xeon).", "r²SCAN relaxation of the stack in the DFT code, 10 runs (369 atoms): 505 to 1,598 s each on 16 vCPUs (Intel Xeon)."]}